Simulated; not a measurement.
{"formula": "FrMn2P6O18", "space_group": "C2/m", "property": "orbital make-up of the electronic states", "method": {"name": "r²SCAN+U (U = 1.7 eV on Mn), with Löwdin's projections of the states", "program": "our DFT code", "known_error": "In our tests on eleven compounds of Cr to Ni, VASP's U, which acts on other orbitals than our DFT code's, gave the d states 1 to 9 points more of the valence edge, in one made the lowest empty state another band's, and moved the d states' centre up by up to 0.4 eV and the anion's p down by up to 0.6 in the five where those were compared, while another choice of orbitals often changes a share by 10 to 60% of itself."}, "notes": ["Our DFT code projects the states on free atoms' orbitals, made orthogonal by Löwdin's method, and our own script averages over energy, so counts and shares are approximate.", "A shell's centre is the mean energy of the middle 80% of its filled states, over all its element's atoms, and its marks are the means around their 10% and 90% points. Its count includes its share of the bonds, so a formally empty shell has one too.", "Energies are from the Fermi level, and states are counted down to −12 eV. A shell may have gaps between its marks, so its centre is a mean and needn't be a level. Weight in a distant band can pull a mark far out, and the centre too.", "The U lowers the filled states of the shell that it acts on and raises the empty ones, so these figures depend on its size.", "Densities of states are of both spins, and are converged to about 5%, except beside narrow peaks and in dips. Those at the Fermi level are averaged over about 0.1 eV, so beside a steep edge they take in its tail.", "The empty d shell of Fr isn't projected on, though those of Ca, Sr and Ba are. So the other atoms' figures take in part of that weight, and can read up to about a fifth higher than they would beside one of those three.", "The rest of the states lies in shells that aren't named, such as most elements' outer s, or in no orbital, as between the atoms. Most metals' empty p shells aren't projected on, so their neighbours' counts and shares take in part of that weight.", "The values leave out spin–orbit coupling.", "The remaining notes are on the crystal's structure and ground state.", "Nearly all the compounds of Fr from which the hull is built are copies of like elements' compounds, so a missing competing phase is likelier than usual.", "r²SCAN+U can choose the wrong magnetic order, or give one to a crystal that really has none."], "caution": "Some of these results are doubtful; see the notes after them.", "values": {"filled_shells": {"Mn 3d": {"electrons_per_atom": 5.0, "centre_eV": -3.39, "lower_mark_eV": -6.3, "upper_mark_eV": -0.9}, "P 3p": {"electrons_per_atom": 1.0, "centre_eV": -7.03, "lower_mark_eV": -10.4, "upper_mark_eV": -3.6}, "O 2p": {"electrons_per_atom": 4.8, "centre_eV": -4.7, "lower_mark_eV": -8.1, "upper_mark_eV": -2.5}}, "states_at_the_fermi_level_per_eV_per_atom": 0.099, "mean_states_per_eV_per_atom_in_ranges_from_the_fermi_level": {"−1.5 to 0 eV": 0.074, "−0.3 to 0 eV": 0.12, "0 to 0.3 eV": 0.12, "0 to 1.5 eV": 0.025}, "shares_at_the_fermi_level_percent": {"Mn 3d": 58, "O 2p": 33, "P 3p": 2, "the rest": 7}, "states_at_the_fermi_level_per_eV_per_atom_of_its_element": {"Mn 3d": 0.78, "P 3p": 0.009, "O 2p": 0.049}}, "structure": {"cell": {"a": 12.827, "b": 12.914, "c": 5.195, "beta": 112.12}, "sites": [["Fr", "2a", 0, 0, 0], ["Mn", "4f", 0.25, 0.25, 0.5], ["P", "4h", 0, 0.2566, 0.5], ["P", "8j", 0.1667, 0.3836, 0.9401], ["O", "4i", 0.3688, 0, 0.146], ["O", "8j", 0.0487, 0.3311, 0.7599], ["O", "8j", 0.0929, 0.1957, 0.4644], ["O", "8j", 0.1845, 0.3695, 0.2389], ["O", "8j", 0.2431, 0.1489, 0.1578]], "relaxed_in": "r²SCAN+U (U = 1.7 eV on Mn)", "starting_structure": "a guess, made by putting other elements into another crystal's structure, with its cell estimated from like compounds, by learned potentials and a fit to DFT's volumes"}, "ground_state": {"method": "r²SCAN+U", "program": "our DFT code", "energy_above_hull_meV_per_atom": 2, "magnetic_order": "antiferromagnetic", "kind_of_order_is_decided_in_this_method": false}, "notes_on_the_results": {"notes": ["What a shell has below the lowest energy that is counted, as in the 2s bands of N, O and F, is left out, so its count can be short. That limit may run through a band here, so the marks and centres of P 3p may depend on it.", "Within 1.5 eV of the Fermi level the density of states, per eV and atom and averaged over about 0.1 eV, is highest (0.23) at −0.90 eV. It stays above half of that from −1.13 to −0.78 eV. Within 1.5 eV of the Fermi level it is lowest (0.000) at the upper end of that range.", "The remaining notes are on the crystal's structure and ground state.", "The magnetic order is undecided, since the lowest states are too close to rank with confidence.", "The electrons with a U may settle in several states, and this is the lowest that a search found in this cell.", "The ground state's Fermi level lies about 0.2 eV above a gap of about 0.6 eV, with 2 electrons between them for every 54 atoms, and about 0.2 eV below a gap of about 3.7 eV, with 2 holes between them for every 54 atoms. A functional without exact exchange, or a high symmetry, can spread out a carrier that the real crystal traps.", "The crystal comes out as a metal with its U, which suits insulators: a U favours moments, and an order of charges or orbitals that would open a gap can be missed."]}, "run_times": {"this_property": ["Our DFT code, r²SCAN+U single point with density of states (54 atoms, 4×4×4 k-mesh, 448-point k-mesh for the density of states, spin-polarised): 4.3 min on 16 vCPUs (AMD EPYC)."]}}